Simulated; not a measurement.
{"formula": "LaMg4Si2", "space_group": "P4_2/mnm", "property": "optical response and colour of a metal", "method": {"name": "r²SCAN", "program": "dft", "known_error": "In our tests on 21 metals, its reflectance near 633 nm missed the measured one by 4 percentage points in the median, but by 19 to 28 in copper, TiN and AuAl₂, and in an earlier test by 38 in VN."}, "notes": ["The spectrum is that of independent particles, without local fields or spin–orbit coupling. The free electrons' damping isn't calculated, but taken as 0.1 eV. The transitions between bands are smeared by 0.1 eV, and their lifetimes, which would smooth peaks and dips, are left out.", "A reflectance is a flat surface's at normal incidence, and the colour is that of its mirror reflection in daylight. They and ε are means over polarisations. The film is free-standing and has that mean ε, and the sunlight is AM1.5G. The sphere is far smaller than the wavelength, and a value for a range is a mean over photon energy. The dip is the lowest clear local minimum from 390 to 750 nm, and its place is only rough.", "r²SCAN misplaces the f levels of La, so the transitions from or to them are unreliable.", "The lowest plasmon is taken as the first energy at which ε₁ rises through zero with an ε₂ under 2, or under 5 if that zero is sharp. The strongest peak of energy loss can lie far higher. Over 8 eV ε₁ often grazes zero, so the plasmon can be many eV wide, and another zero could have counted. Its energy hasn't been tested against measurement."], "structure": {"cell": {"a": 8.455, "c": 4.276}, "sites": [["La", "2a", 0, 0, 0], ["Mg", "8i", 0.1618, 0.5914, 0], ["Si", "4f", 0.2957, 0.2957, 0]], "relaxed_in": "r²SCAN", "starting_structure": "a calculated one from the Alexandria database"}, "values": {"unscreened_plasma_energy_of_free_electrons_eV": 4.07, "least_unscreened_plasma_energy_over_polarisations_eV": 3.84, "polarisation_of_plasmon_and_onset": "along c", "lowest_plasmon_eV": 13.06, "interband_onset_eV": null, "reflectance_percent": {"450 nm": 53, "550 nm": 55, "633 nm": 56, "650 nm": 57}, "permittivity_at_633_nm": {"ε1": -1.8, "ε2": 21}, "dip_in_reflectance": {"wavelength_nm": 480, "reflectance_percent": 50}, "interband_ε2": {"0.5 eV": 46, "0.75 eV": 36, "1 eV": 32, "1.25 eV": 26, "1.5 eV": 20, "2 eV": 21, "3 eV": 15, "5 eV": 6.0}, "plasmonic_quality_−ε1/ε2_at_633_nm": 0.08, "colour_CIELAB": {"L*": 79, "a*": 1, "b*": 3, "C*": 3}, "sunlight_absorbed_by_an_opaque_piece_percent": 42, "daylight_through_a_10_nm_film_percent": 24, "width_of_hyperbolic_range_eV": 0.0, "absorption_of_a_small_sphere_in_water_um2_per_um3": {"400 to 700 nm": 15, "700 to 1350 nm": 5.8}, "mean_interband_ε2_from_800_to_2500_nm": 31}, "ground_state": {"method": "r²SCAN", "program": "dft", "energy_above_hull_meV_per_atom": 43, "magnetic_order": "none"}, "notes_on_the_results": {"notes": ["The free electrons' plasma energy is 4.07 eV (3.8 across c and 4.5 along c). The plasmon is given for light polarised along c, where the crystal conducts best. That polarisation's ε₁ first rises through zero at 1.38 eV, but with an ε₂ of 15 that is too damped to count as a plasmon. The lowest zero that is sharp, or has little loss, is the plasmon at 13.06 eV.", "For light polarised along c, the ε₂ of the transitions between bands is already over 1 at 0.3 eV, the lowest energy that is looked at, so no onset is given. A clear window, in which it stays under 1 just above the plasmon, is looked for only where the plasmon lies under 5 eV.", "At 633 nm, by axis, ε is −3.3 + 22i across c and 1.2 + 20i along c. Depending on the polarisation, it reflects 58% across c and 53% along c, a contrast of 5 points.", "The absorption of a small sphere of it in water has no strong, clear peak between 0.5 and 5 eV, but rises to 78 μm² per μm³ by 5 eV. The sphere's plasmon needs ε₁ near −3.5 and a small ε₂.", "From 1.39 eV to 2.15 eV, ε₁ is negative for one polarisation and positive for another, and that is the widest of several such stretches. But to count as hyperbolic it has to be larger in size than ε₂ in both, and no such range is 0.05 eV wide. Within that stretch it comes nearest at 1.45 eV, where ε is −3.9 + 24i across c and 2.5 + 15i along c."]}, "run_times": {"this_property": ["r²SCAN single point with independent-particle optics (14 atoms, 192 k-points, 96-point k-mesh for the optics, 173 bands, k·p interpolation between the k-points): 1.7 min on 4 vCPUs (AMD EPYC)."]}}